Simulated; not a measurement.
{"formula": "LiMnIn4Se8", "space_group": "R3m", "property": "plasma frequency and Fermi velocity", "method": {"name": "r²SCAN+rVV10", "program": "The DFT code and BoltzTraP2 26.3.1", "known_error": "In our tests on 28 metals, its plasma frequencies missed the measured ones by 13% in the median and were mostly too high, most of all in the magnets Fe and FeSn, at 1.7 and 2.6 times the measured."}, "notes": ["BoltzTraP2 interpolated the bands from 489 irreducible k-points. The sums over the Fermi surface are at 300 K, without spin–orbit coupling. The plasma frequency is Drude's, unscreened. All electrons are taken to have one mean free path λ, which isn't calculated. Correlations that make electrons heavier are left out.", "These are the figures of the magnetic order that is given, and can change much with that order.", "The remaining notes are on the crystal's structure and ground state.", "Without a U, r²SCAN+rVV10 can turn an insulating sulfide or selenide with moments into a metal, as r²SCAN did GaV₄S₈ in our tests, though most such metals had no gap in HSE06 either.", "r²SCAN+rVV10 can give a metal moments that are too large, or that the real one lacks, and can choose the wrong order."], "caution": "Some of these results are doubtful; see the notes after them.", "values": {"plasma_frequency_eV": 1.08, "rms_fermi_velocity_1e5_m_per_s": 2.22, "resistivity_times_mean_free_path_1e-16_ohm_m2": 107, "lowest_plasma_frequency_eV": 0.99, "highest_plasma_frequency_eV": 1.24, "resistivity_times_mean_free_path_along_best_axis_1e-16_ohm_m2": 85.8, "resistivity_times_mean_free_path_along_worst_axis_1e-16_ohm_m2": 122, "spin_polarisation_of_current_percent": 100}, "structure": {"cell": {"a": 7.935, "c": 19.131}, "sites": [["Li", "3a", 0, 0, 0], ["Mn", "3a", 0, 0, 0.3713], ["In", "3a", 0, 0, 0.7534], ["In", "9b", 0.1573, 0.8427, 0.2129], ["Se", "3a", 0, 0, 0.1302], ["Se", "3a", 0, 0, 0.6171], ["Se", "9b", 0.1507, 0.8493, 0.4596], ["Se", "9b", 0.1766, 0.8234, 0.9634]], "relaxed_in": "r²SCAN+rVV10", "starting_structure": "a calculated one from the Alexandria database"}, "ground_state": {"method": "r²SCAN+rVV10", "program": "dft", "energy_above_hull_meV_per_atom": 27, "magnetic_order": "ferromagnetic"}, "notes_on_the_results": {"notes": ["The plasma frequency is 0.99 eV in the ab plane and 1.24 along c, with a root mean square of 1.08.", "The resistivity times λ is 122 × 10⁻¹⁶ Ω m² in the ab plane and 85.8 along c, with a harmonic mean of 107.", "The mean plasma frequency is 1.08 eV for the majority spin and 0.02 eV for the minority spin, which add in squares. In these sums the two spins have 0.22 and 0.00 states per eV and atom. With one relaxation time, the current's spin polarisation is 100%, in favour of the majority spin.", "In this method it has few carriers, whose number rests on a slight overlap of the bands, so these figures are only rough.", "The remaining notes are on the crystal's structure and ground state.", "The Mn ions lie on a symmetry axis and, by a rough count from the net moment, may have their d level partly filled. Uniform strains that split it led to no clearly lower state, but no run started from a Jahn–Teller distortion that alternates from ion to ion. So r²SCAN+rVV10 could have missed a gap that needs such a distortion, or an order of the orbitals or charges."]}, "run_times": {"this_property": ["r²SCAN+rVV10 single point with band energies, 7 runs (14 atoms, 8×8×8 k-mesh, spin-polarised): from 46 s (bands at 32 k-points) to 3.9 min (bands at 320 k-points) on 16 vCPUs (Intel Xeon), summing to 19 min.", "BoltzTraP2, band interpolation and Boltzmann transport, 4 runs (14 atoms, 4 bands): from 2 s (189 irreducible k-points) to 4 s (489 irreducible k-points) on 4 vCPUs, summing to 13 s.", "Together these used 5.0 vCPU-hours."]}}